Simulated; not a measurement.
{"formula": "Mg2CuAgAs2", "space_group": "Pm", "property": "orbital make-up of the electronic states", "method": {"name": "r²SCAN, with Löwdin's projections of the states", "program": "our DFT code", "known_error": "In our tests on 61 crystals, our DFT code and VASP agreed within 0.05 eV on a centre and 1 point on a share nine times in ten, but another choice of orbitals often changes a share by 10 to 60% of itself, and typically moves a centre by 0.1 eV, or by 0.3 for an early metal's d and 0.7 for a metal's p."}, "notes": ["Our DFT code projects the states on free atoms' orbitals, made orthogonal by Löwdin's method, and our own script averages over energy, so counts and shares are approximate.", "A shell's centre is the mean energy of the middle 80% of its filled states, over all its element's atoms, and its marks are the means around their 10% and 90% points. Its count includes its share of the bonds, so a formally empty shell has one too.", "Energies are from the Fermi level, and states are counted down to −12 eV, or −17 for As 4s and As 4p. A shell may have gaps between its marks, so its centre is a mean and needn't be a level. Weight in a distant band can pull a mark far out, and the centre too.", "Densities of states are of both spins, and are converged to about 5%, except beside narrow peaks and in dips. Those at the Fermi level are averaged over about 0.1 eV, so beside a steep edge they take in its tail.", "The rest of the states lies in shells that aren't named, such as most elements' outer s, or in no orbital, as between the atoms. Most metals' empty p shells aren't projected on, so their neighbours' counts and shares take in part of that weight."], "caution": "The crystal's structure or ground state is in some doubt; see the notes after the results.", "structure": {"cell": {"a": 7.507, "b": 4.221, "c": 14.158, "beta": 98.33}, "sites": [["Mg", "1a", 0, 0, 0], ["Mg", "1a", 0.2364, 0, 0.7431], ["Mg", "1a", 0.4697, 0, 0.4964], ["Mg", "1a", 0.7334, 0, 0.2419], ["Mg", "1b", -0.0124, 0.5, 0.5014], ["Mg", "1b", 0.2305, 0.5, 0.2376], ["Mg", "1b", 0.5041, 0.5, -0.0028], ["Mg", "1b", 0.777, 0.5, 0.7595], ["Cu", "1a", 0.1653, 0, 0.5608], ["Cu", "1a", 0.688, 0, 0.0571], ["Cu", "1a", 0.9483, 0, 0.8181], ["Cu", "1b", 0.1883, 0.5, 0.0537], ["Ag", "1a", 0.4193, 0, 0.306], ["Ag", "1b", 0.4416, 0.5, 0.8066], ["Ag", "1b", 0.6716, 0.5, 0.5693], ["Ag", "1b", 0.9255, 0.5, 0.3099], ["As", "1a", 0.1136, 0, 0.3818], ["As", "1a", 0.3675, 0, 0.1121], ["As", "1a", 0.6456, 0, 0.878], ["As", "1a", 0.881, 0, 0.6356], ["As", "1b", 0.1213, 0.5, 0.8769], ["As", "1b", 0.3399, 0.5, 0.6166], ["As", "1b", 0.6127, 0.5, 0.3752], ["As", "1b", 0.869, 0.5, 0.1157]], "relaxed_in": "r²SCAN", "starting_structure": "a calculated one from the Open Quantum Materials Database"}, "values": {"filled_shells": {"Cu 3d": {"electrons_per_atom": 9.8, "centre_eV": -3.96, "lower_mark_eV": -4.8, "upper_mark_eV": -2.8}, "Ag 4d": {"electrons_per_atom": 9.8, "centre_eV": -6.15, "lower_mark_eV": -6.8, "upper_mark_eV": -4.8}, "As 4s": {"electrons_per_atom": 1.8, "centre_eV": -11.59, "lower_mark_eV": -12.4, "upper_mark_eV": -6.5}, "As 4p": {"electrons_per_atom": 4.5, "centre_eV": -3.65, "lower_mark_eV": -6.5, "upper_mark_eV": -1.3}}, "states_at_the_fermi_level_per_eV_per_atom": 0.029, "mean_states_per_eV_per_atom_in_ranges_from_the_fermi_level": {"−1.5 to 0 eV": 0.19, "−0.3 to 0 eV": 0.05, "0 to 0.3 eV": 0.034, "0 to 1.5 eV": 0.22}, "shares_at_the_fermi_level_percent": {"As 4p": 43, "Cu 3d": 9, "Ag 4d": 6, "As 4s": 4, "the rest": 38}, "states_at_the_fermi_level_per_eV_per_atom_of_its_element": {"Cu 3d": 0.015, "Ag 4d": 0.01, "As 4s": 0.004, "As 4p": 0.038}}, "ground_state": {"method": "r²SCAN", "program": "our DFT code", "energy_above_hull_meV_per_atom": 128, "magnetic_order": "none"}, "notes_on_the_results": {"notes": ["Within 1.5 eV of the Fermi level the density of states, per eV and atom and averaged over about 0.1 eV, is highest (0.50) at the upper end of that range. Within 1.5 eV of the Fermi level it is lowest (0.022) at +0.05 eV.", "The remaining notes are on the crystal's structure and ground state.", "The ground state's bands, in r²SCAN, touch or overlap only slightly, and that functional can close a real gap."]}, "run_times": {"this_property": ["Our DFT code, r²SCAN single point with density of states (24 atoms, 135 k-points, 720-point k-mesh for the density of states): 6.3 min on 16 vCPUs (Intel Xeon)."]}}